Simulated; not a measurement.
{"formula": "Ca2Rh5GeSi2", "space_group": "P4/mbm", "property": "electric field gradients and quadrupole couplings", "method": {"name": "r²SCAN", "program": "dft", "known_error": "In our tests on 74 crystals, 83 quadrupole couplings of various elements lay typically 10% from the measured ones, and within 25% four times in five, though small ones can be far off."}, "notes": ["The gradients are for atoms at rest. Vzz is the tensor's principal value of largest size. A coupling is the size of eQVzz/h, for the isotope's tabulated quadrupole moment Q (Stone, IAEA, INDC(NDS)-0833, 2021). A site's number counts its element's sites in the structure's order."], "caution": "Some of these results are doubtful; see the notes after them.", "values": {"sites": {"Ca": {"Vzz_1e21_V_per_m2": -2.83, "asymmetry": 0.57, "Vzz_axis": "at right angles to c (towards a neighbouring Si)", "isotope": "43Ca", "quadrupole_coupling_size_MHz": 2.79, "highest_NQR_line_MHz": 0.577}, "Rh1": {"Vzz_1e21_V_per_m2": -4.63, "asymmetry": 0.04}, "Rh2": {"Vzz_1e21_V_per_m2": -2.18, "asymmetry": 0.88}, "Ge": {"Vzz_1e21_V_per_m2": 6.37, "asymmetry": 0.0, "isotope": "73Ge", "quadrupole_coupling_size_MHz": 30.2, "highest_NQR_line_MHz": 5.03}, "Si": {"Vzz_1e21_V_per_m2": -1.43, "asymmetry": 0.4}}}, "structure": {"cell": {"a": 9.76, "c": 3.317}, "sites": [["Ca", "4g", 0.1735, 0.6735, 0], ["Rh", "2c", 0, 0.5, 0.5], ["Rh", "8j", 0.0687, 0.2084, 0.5], ["Ge", "2a", 0, 0, 0], ["Si", "4g", 0.374, 0.874, 0]], "relaxed_in": "r²SCAN", "starting_structure": "a calculated one from the Alexandria database"}, "ground_state": {"method": "r²SCAN", "program": "dft", "energy_above_hull_meV_per_atom": 79, "magnetic_order": "none"}, "notes_on_the_results": {"notes": ["At Rh1, Rh2, Ge and Si, a coarser mesh of k-points may change the gradient by up to a quarter, or by 0.04 × 10²¹ V/m² where it is small.", "Where the asymmetry is near 1, Vzz's sign and axis say little."]}, "run_times": {"this_property": ["r²SCAN single point with electric field gradients, 2 runs (20 atoms): 19 s (600 k-points) and 19 s (288 k-points) on 16 vCPUs (Intel Xeon)."]}}